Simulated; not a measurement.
{"formula": "BaAlSbSe4", "space_group": "P2_1/m", "property": "electric field gradients and quadrupole couplings", "method": {"name": "r²SCAN+rVV10", "program": "dft", "known_error": "In our tests on 74 crystals, 83 quadrupole couplings of various elements lay typically 10% from the measured ones, and within 25% four times in five, though small ones can be far off."}, "notes": ["The gradients are for atoms at rest. Vzz is the tensor's principal value of largest size. A coupling is the size of eQVzz/h, for the isotope's tabulated quadrupole moment Q (Stone, IAEA, INDC(NDS)-0833, 2021). A site's number counts its element's sites in the structure's order.", "Spin–orbit coupling is left out, which can move the gradients at and beside Sb. In our tests it moved some heavy elements' by next to nothing, and Bi's in Bi₂Se₃ by over half.", "The remaining notes are on the crystal's structure and ground state.", "The gap in r²SCAN+rVV10 is typically 20 to 30% too narrow, by our tests."], "caution": "Some of these results are doubtful; see the notes after them.", "values": {"sites": {"Ba": {"Vzz_1e21_V_per_m2": -5.48, "asymmetry": 0.94, "isotope": "137Ba", "quadrupole_coupling_size_MHz": 31.3, "highest_NQR_line_MHz": 17.8}, "Al": {"Vzz_1e21_V_per_m2": -1.4, "asymmetry": 0.09, "isotope": "27Al", "quadrupole_coupling_size_MHz": 4.97, "highest_NQR_line_MHz": 1.49}, "Sb": {"Vzz_1e21_V_per_m2": -16.4, "asymmetry": 0.48, "Vzz_axis": "at 51° to its shortest bond (to Se)", "isotope": "121Sb", "quadrupole_coupling_size_MHz": 216, "highest_NQR_line_MHz": 62.2}, "Se1": {"Vzz_1e21_V_per_m2": 11.2, "asymmetry": 0.08}, "Se2": {"Vzz_1e21_V_per_m2": 24.0, "asymmetry": 0.9}, "Se3": {"Vzz_1e21_V_per_m2": 24.2, "asymmetry": 0.56}}}, "structure": {"cell": {"a": 6.929, "b": 7.043, "c": 8.891, "beta": 107.9}, "sites": [["Ba", "2e", 0.2433, 0.25, 0.4501], ["Al", "2e", 0.7471, 0.25, 0.817], ["Sb", "2e", 0.281, 0.25, 0.011], ["Se", "2e", 0.8963, 0.25, 0.6174], ["Se", "2e", 0.9446, 0.25, 0.09], ["Se", "4f", 0.4884, 0.0078, 0.2257]], "relaxed_in": "r²SCAN+rVV10", "starting_structure": "a calculated one from the Alexandria database"}, "ground_state": {"method": "r²SCAN+rVV10", "program": "dft", "energy_above_hull_meV_per_atom": 97, "magnetic_order": "none"}, "notes_on_the_results": {"notes": ["By Löwdin's projections, Sb's p orbital along the axis of Vzz holds 0.92 electrons, and the two across it 0.74 each on average. These counts move charge from anions to cations, so they compare only between sites with like neighbours, and to about 0.03 electron. In our tests an imbalance of under 0.2 electron followed the gradient poorly.", "Where the asymmetry is near 1, Vzz's sign and axis say little."]}, "run_times": {"this_property": ["r²SCAN+rVV10 single point with electric field gradients (14 atoms, 96 k-points): 14 s on 16 vCPUs (AMD EPYC).", "r²SCAN+rVV10 single point (14 atoms, 96 k-points): 17 s on 16 vCPUs (AMD EPYC).", "Together these used 8.3 vCPU-minutes."]}}